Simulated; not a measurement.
{"formula": "NaAg5Cl8", "space_group": "I-4", "property": "orbital make-up of the electronic states", "method": {"name": "r²SCAN+rVV10, with Löwdin's projections of the states", "program": "our DFT code", "known_error": "In our tests on 61 crystals, our DFT code and VASP agreed within 0.05 eV on a centre and 1 point on a share nine times in ten, but another choice of orbitals often changes a share by 10 to 60% of itself, and typically moves a centre by 0.1 eV, or by 0.3 for an early metal's d and 0.7 for a metal's p."}, "notes": ["Our DFT code projects the states on free atoms' orbitals, made orthogonal by Löwdin's method, and our own script averages over energy, so counts and shares are approximate.", "A shell's centre is the mean energy of the middle 80% of its filled states, over all its element's atoms, and its marks are the means around their 10% and 90% points. Its count includes its share of the bonds, so a formally empty shell has one too.", "Energies are from the Fermi level, and states are counted down to −12 eV, or −17 for Cl 3p. A shell may have gaps between its marks, so its centre is a mean and needn't be a level. Weight in a distant band can pull a mark far out, and the centre too.", "Densities of states are of both spins, and are converged to about 5%, except beside narrow peaks and in dips. Those at the Fermi level are averaged over about 0.1 eV, so beside a steep edge they take in its tail.", "The rest of the states lies in shells that aren't named, such as most elements' outer s, or in no orbital, as between the atoms. Most metals' empty p shells aren't projected on, so their neighbours' counts and shares take in part of that weight."], "caution": "The crystal's structure or ground state is in some doubt; see the notes after the results.", "values": {"filled_shells": {"Ag 4d": {"electrons_per_atom": 9.7, "centre_eV": -2.56, "lower_mark_eV": -4.2, "upper_mark_eV": -0.9}, "Cl 3p": {"electrons_per_atom": 5.5, "centre_eV": -2.81, "lower_mark_eV": -4.6, "upper_mark_eV": -0.7}}, "states_at_the_fermi_level_per_eV_per_atom": 0.72, "mean_states_per_eV_per_atom_in_ranges_from_the_fermi_level": {"−1.5 to 0 eV": 0.94, "−0.3 to 0 eV": 1.09, "0 to 0.3 eV": 0.46, "0 to 1.5 eV": 0.096}, "shares_at_the_fermi_level_percent": {"Cl 3p": 56, "Ag 4d": 42, "the rest": 2}, "states_at_the_fermi_level_per_eV_per_atom_of_its_element": {"Ag 4d": 0.84, "Cl 3p": 0.7}}, "structure": {"cell": {"a": 8.662, "c": 7.938}, "sites": [["Na", "2a", 0, 0, 0], ["Ag", "2c", 0, 0.5, 0.25], ["Ag", "8g", 0.1998, 0.2534, 0.6249], ["Cl", "8g", 0.0364, 0.2112, 0.3414], ["Cl", "8g", 0.0435, 0.2922, 0.9079]], "relaxed_in": "r²SCAN+rVV10", "starting_structure": "a calculated one from the Alexandria database"}, "ground_state": {"method": "r²SCAN+rVV10", "program": "our DFT code", "energy_above_hull_meV_per_atom": 28, "magnetic_order": "none"}, "notes_on_the_results": {"notes": ["Within 1.5 eV of the Fermi level the density of states, per eV and atom and averaged over about 0.1 eV, is highest (1.77) at the lower end of that range. Within 1.5 eV of the Fermi level it is lowest (0.000) at the upper end of that range.", "The remaining notes are on the crystal's structure and ground state.", "The crystal's relaxation moved far from the starting structure.", "The ground state's Fermi level lies about 0.3 eV below a gap of about 2.6 eV, with 2 holes between them for every 14 atoms.", "By the formula's charges, there are holes on its Ag or its anions, which r²SCAN+rVV10 may spread too far. So the real crystal may have moments or a gap, as most other salts with such holes do in our calculations."]}, "run_times": {"this_property": ["Our DFT code, r²SCAN+rVV10 single point with density of states (14 atoms, 6×6×6 k-mesh, 11×11×11 k-mesh for the density of states): 65 s on 16 vCPUs (Intel Xeon)."]}}